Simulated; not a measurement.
{"formula": "YCrOTe2", "space_group": "C2/m", "property": "Bader charges", "method": {"name": "r²SCAN, with Bader's analysis of the density", "program": "our DFT code", "known_error": "In our tests on over 100 crystals, our DFT code's and VASP's mean charges of an element differed by 0.01 e in the median, and by about 0.3 e at most, in perchlorates, where our DFT code's match a calculation with all the electrons."}, "notes": ["Sites are numbered by element in the order of the structure's list, and are given only where an element's atoms differ by 0.05 e or more.", "A Bader charge is not an oxidation state: in a salt it's usually smaller, and in an alloy it also counts how the atoms share the space.", "Our own script averages the atoms' charges, and gives any maximum of the density on a bond between two like atoms of a non-metal or metalloid to those atoms.", "Electrons between the atoms, as in an electride, count as an atom's unless the density has a maximum there.", "The values leave out spin–orbit coupling.", "The remaining notes are on the crystal's structure and ground state.", "r²SCAN can give a metal moments that are too large, or that the real one lacks, and can choose the wrong order."], "structure": {"cell": {"a": 11.933, "b": 3.922, "c": 9.275, "beta": 95.44}, "sites": [["Y", "4i", 0.2104, 0, 0.3466], ["Cr", "2a", 0, 0, 0], ["Cr", "2d", 0, 0.5, 0.5], ["O", "4i", 0.3342, 0, 0.5467], ["Te", "4i", 0.0595, 0, 0.7089], ["Te", "4i", 0.351, 0, 0.9316]], "relaxed_in": "r²SCAN", "starting_structure": "a calculated one, made by putting other elements into a structure from the Materials Project or the Crystallography Open Database and relaxing it with the learned potential PET-OMat"}, "values": {"mean_charges_e": {"Y": 2.08, "Cr": 1.12, "O": -1.42, "Te": -0.89}, "charges_of_unlike_sites_e": {"Cr1": 0.98, "Cr2": 1.26, "Te1": -0.96, "Te2": -0.83}, "mean_basin_volumes_Å3": {"Y": 14.5, "Cr": 11.6, "O": 13.2, "Te": 34.4}}, "ground_state": {"method": "r²SCAN", "program": "our DFT code", "energy_above_hull_meV_per_atom": 118, "magnetic_order": "ferromagnetic"}, "run_times": {"this_property": ["Our DFT code, r²SCAN single point with Bader charges (10 atoms, 480 k-points, spin-polarised): 39 s on 16 vCPUs (AMD EPYC)."]}}